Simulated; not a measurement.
{"formula": "Nb8PdGe2Sb4", "space_group": "I-42m", "property": "optical response and colour of a metal", "method": {"name": "r²SCAN", "program": "dft", "known_error": "In our tests on 21 metals, its reflectance near 633 nm missed the measured one by 4 percentage points in the median, but by 19 to 28 in copper, TiN and AuAl₂, and in an earlier test by 38 in VN."}, "notes": ["The spectrum is that of independent particles, without local fields or spin–orbit coupling. The free electrons' damping isn't calculated, but taken as 0.1 eV. The transitions between bands are smeared by 0.1 eV, and their lifetimes, which would smooth peaks and dips, are left out.", "A reflectance is a flat surface's at normal incidence, and the colour is that of its mirror reflection in daylight. They and ε are means over polarisations. The film is free-standing and has that mean ε, and the sunlight is AM1.5G. The sphere is far smaller than the wavelength, and a value for a range is a mean over photon energy.", "The lowest plasmon is taken as the first energy at which ε₁ rises through zero with an ε₂ under 2, or under 5 if that zero is sharp. The strongest peak of energy loss can lie far higher. Over 8 eV ε₁ often grazes zero, so the plasmon can be many eV wide, and another zero could have counted. Its energy hasn't been tested against measurement."], "values": {"unscreened_plasma_energy_of_free_electrons_eV": 2.96, "least_unscreened_plasma_energy_over_polarisations_eV": 2.9, "polarisation_of_plasmon_and_onset": "none, as they are those of the mean ε", "lowest_plasmon_eV": 19.42, "interband_onset_eV": null, "reflectance_percent": {"450 nm": 48, "550 nm": 52, "633 nm": 55, "650 nm": 55}, "permittivity_at_633_nm": {"ε1": 1.8, "ε2": 23}, "interband_ε2": {"0.5 eV": 52, "0.75 eV": 31, "1 eV": 29, "1.25 eV": 29, "1.5 eV": 29, "2 eV": 22, "3 eV": 16, "5 eV": 11}, "colour_CIELAB": {"L*": 77, "a*": 2, "b*": 3, "C*": 4}, "sunlight_absorbed_by_an_opaque_piece_percent": 45, "daylight_through_a_10_nm_film_percent": 23, "width_of_hyperbolic_range_eV": 0.0, "absorption_of_a_small_sphere_in_water_um2_per_um3": {"400 to 700 nm": 13, "700 to 1350 nm": 4.3}, "mean_interband_ε2_from_800_to_2500_nm": 31}, "structure": {"cell": {"a": 10.525, "c": 5.04}, "sites": [["Nb", "16j", 0.0819, 0.2884, 0.2444], ["Pd", "2a", 0, 0, 0], ["Ge", "4c", 0, 0.5, 0], ["Sb", "8i", 0.1521, 0.1521, 0.7267]], "relaxed_in": "r²SCAN", "starting_structure": "a calculated one, made by putting other elements into a structure from the Materials Project or the Crystallography Open Database and relaxing it with the learned potential PET-OMat"}, "ground_state": {"method": "r²SCAN", "program": "dft", "energy_above_hull_meV_per_atom": 19, "magnetic_order": "none"}, "notes_on_the_results": {"notes": ["The free electrons' plasma energy is 2.96 eV (2.9 across c and 3.1 along c). The mean ε₁ first rises through zero at 0.76 eV, but with an ε₂ of 32 that is too damped to count as a plasmon. The lowest zero that is sharp, or has little loss, is the plasmon at 19.42 eV.", "The mean ε₂ of the transitions between bands is already over 1 at 0.3 eV, the lowest energy that is looked at, so no onset is given. A clear window, in which it stays under 1 just above the plasmon, is looked for only where the plasmon lies under 5 eV.", "At 633 nm, depending on the polarisation, it reflects 57% across c and 50% along c, a contrast of 7 points.", "The absorption of a small sphere of it in water has no strong, clear peak between 0.5 and 5 eV, but rises to 43 μm² per μm³ by 5 eV. The sphere's plasmon needs ε₁ near −3.5 and a small ε₂.", "From 4.97 eV to 5.42 eV, ε₁ is negative for one polarisation and positive for another, and that is the widest of several such stretches. But to count as hyperbolic it has to be larger in size than ε₂ in both, and no such range is 0.05 eV wide. Within that stretch it comes nearest at 5.24 eV, where ε is 0.83 + 11i across c and −1.5 + 11i along c."]}, "run_times": {"this_property": ["r²SCAN single point with independent-particle optics (15 atoms, 192 k-points, 235 bands, k·p interpolation between the k-points): 5.2 min on 4 vCPUs (Intel Xeon)."]}}